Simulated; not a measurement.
{"formula": "MnZr3Se6", "space_group": "R-3", "property": "electric field gradients and quadrupole couplings", "method": {"name": "r²SCAN", "program": "dft", "known_error": "In our tests on 74 crystals, none a known magnet or with a U, 83 quadrupole couplings lay typically 10% from the measured ones, but small ones can be far off, and in four salts with nearly degenerate d orbitals Fe's Mössbauer splittings were mostly 1.6 to 3 times too large."}, "notes": ["The gradients are for atoms at rest. Vzz is the tensor's principal value of largest size. A coupling is the size of eQVzz/h, for the isotope's tabulated quadrupole moment Q (Stone, IAEA, INDC(NDS)-0833, 2021). A site's number counts its element's sites in the structure's order.", "The gradients are those of the magnetic state, whose order, uneven filling of the orbitals or slight distortion can give a site a gradient or an asymmetry that the structure's symmetry forbids. Where it makes a site's atoms differ, the largest is given. An NQR line leaves out the hyperfine field of that order, which would split it.", "The remaining notes are on the crystal's structure and ground state.", "Without a U, r²SCAN can turn an insulating sulfide or selenide with moments into a metal, as r²SCAN did GaV₄S₈ in our tests, though most such metals had no gap in HSE06 either.", "r²SCAN can give a metal moments that are too large, or that the real one lacks, and can choose the wrong order."], "caution": "Some of these results are doubtful; see the notes after them.", "values": {"sites": {"Mn": {"Vzz_1e21_V_per_m2": -3.25, "asymmetry": 0.08, "Vzz_axis": "along c", "isotope": "55Mn", "quadrupole_coupling_size_MHz": 25.9, "highest_NQR_line_MHz": 7.76}, "Zr1": {"Vzz_1e21_V_per_m2": -2.92, "asymmetry": 0.05, "isotope": "91Zr", "quadrupole_coupling_size_MHz": 12.4, "highest_NQR_line_MHz": 3.73}, "Zr2": {"Vzz_1e21_V_per_m2": -4.72, "asymmetry": 0.04, "isotope": "91Zr", "quadrupole_coupling_size_MHz": 20.1, "highest_NQR_line_MHz": 6.02}, "Se": {"Vzz_1e21_V_per_m2": 5.57, "asymmetry": 0.47}}}, "structure": {"cell": {"a": 6.52, "c": 19.052}, "sites": [["Mn", "3a", 0, 0, 0], ["Zr", "3b", 0, 0, 0.5], ["Zr", "6c", 0, 0, 0.1674], ["Se", "18f", 0.0001, 0.3319, 0.5855]], "relaxed_in": "r²SCAN", "starting_structure": "a guess, made by putting other elements into another crystal's structure, and relaxing or resizing it with learned potentials"}, "ground_state": {"method": "r²SCAN", "program": "dft", "energy_above_hull_meV_per_atom": 0, "magnetic_order": "antiferromagnetic"}, "notes_on_the_results": {"notes": ["By Löwdin's projections, Mn's d orbitals hold 5.46 electrons, and dxy + dx²−y² − (dxz + dyz)/2 − dz² is −0.15, with z along the axis of Vzz. These counts move charge from anions to cations, so they compare only between sites with like neighbours, and to about 0.03 electron. A positive imbalance makes Vzz more positive, but uneven p orbitals, which aren't counted, often outweigh it.", "At Zr1, Zr2 and Se, a coarser mesh of k-points may change the gradient by up to a quarter, or by 0.04 × 10²¹ V/m² where it is small."]}, "run_times": {"this_property": ["r²SCAN single point with electric field gradients, 2 runs (20 atoms, spin-polarised): 1.9 min (224 k-points) and 3.5 min (432 k-points) on 16 vCPUs (AMD EPYC).", "r²SCAN single point (20 atoms, 256 k-points, spin-polarised): 2.9 min on 16 vCPUs (AMD EPYC).", "Together these used 2.2 vCPU-hours."]}}